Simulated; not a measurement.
{"formula": "Mg2AuGa2", "space_group": "C2/m", "property": "plasma frequency and Fermi velocity", "method": {"name": "r²SCAN", "program": "The DFT code and BoltzTraP2 26.3.1", "known_error": "In our tests on 28 metals, its plasma frequencies missed the measured ones by 13% in the median and were mostly too high, most of all in the magnets Fe and FeSn, at 1.7 and 2.6 times the measured."}, "notes": ["BoltzTraP2 interpolated the bands from 2225 irreducible k-points. The sums over the Fermi surface are at 300 K, without spin–orbit coupling. The plasma frequency is Drude's, unscreened. All electrons are taken to have one mean free path λ, which isn't calculated. Correlations that make electrons heavier are left out."], "caution": "The crystal's structure or ground state is in some doubt; see the notes after the results.", "structure": {"cell": {"a": 9.761, "b": 4.003, "c": 10.515, "beta": 112.38}, "sites": [["Mg", "4i", 0.0158, 0, 0.1948], ["Mg", "4i", 0.1852, 0, 0.6119], ["Au", "4i", 0.2961, 0, 0.1822], ["Ga", "4i", 0.3579, 0, 0.9545], ["Ga", "4i", 0.4592, 0, 0.5997]], "relaxed_in": "r²SCAN", "starting_structure": "a calculated one from the Alexandria database"}, "values": {"plasma_frequency_eV": 6.0, "rms_fermi_velocity_1e5_m_per_s": 9.45, "resistivity_times_mean_free_path_1e-16_ohm_m2": 13.7, "lowest_plasma_frequency_eV": 4.37, "highest_plasma_frequency_eV": 6.85, "resistivity_times_mean_free_path_along_best_axis_1e-16_ohm_m2": 11.0, "resistivity_times_mean_free_path_along_worst_axis_1e-16_ohm_m2": 23.3}, "ground_state": {"method": "r²SCAN", "program": "dft", "energy_above_hull_meV_per_atom": 26, "magnetic_order": "none"}, "notes_on_the_results": {"notes": ["The plasma frequency is 6.85 eV along b, 6.48 at 15° from the normal to the ab plane and 4.37 at 15° from a, with a root mean square of 6.00. On their own k-mesh, these sums have 0.29 states per eV and atom at the Fermi level.", "The resistivity times λ is 11.0 × 10⁻¹⁶ Ω m² along b, 11.6 at 13° from the normal to the ab plane and 23.3 at 13° from a, with a harmonic mean of 13.7.", "The remaining notes are on the crystal's structure and ground state.", "Started from a learned potential's guess instead, DFT relaxes the crystal into another form, with space group C2/m and 18.56 Å³ per atom, which is 5 meV per atom lower."]}, "run_times": {"this_property": ["r²SCAN single point with band energies, 8 runs (10 atoms, 240 k-points): from 11 s (bands at 112 k-points) to 36 s (bands at 814 k-points) on 16 vCPUs (AMD EPYC), summing to 2.8 min.", "BoltzTraP2, band interpolation and Boltzmann transport, 4 runs (10 atoms, 7 bands): from 9 s (112 irreducible k-points) to 33 s (2,225 irreducible k-points) on 4 vCPUs (AMD EPYC), summing to 66 s.", "Together these used 50 vCPU-minutes."]}}